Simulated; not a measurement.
{"formula": "WRhIr", "space_group": "P2_1/m", "property": "plasma frequency and Fermi velocity", "method": {"name": "r²SCAN", "program": "The DFT code and BoltzTraP2 26.3.1", "known_error": "In our tests on 28 metals, its plasma frequencies missed the measured ones by 13% in the median and were mostly too high, most of all in the magnets Fe and FeSn, at 1.7 and 2.6 times the measured."}, "notes": ["BoltzTraP2 interpolated the bands from 4884 irreducible k-points. The sums over the Fermi surface are at 300 K, without spin–orbit coupling. The plasma frequency is Drude's, unscreened. All electrons are taken to have one mean free path λ, which isn't calculated. Correlations that make electrons heavier are left out."], "values": {"plasma_frequency_eV": 4.42, "rms_fermi_velocity_1e5_m_per_s": 4.27, "resistivity_times_mean_free_path_1e-16_ohm_m2": 11.7, "lowest_plasma_frequency_eV": 3.33, "highest_plasma_frequency_eV": 5.7, "resistivity_times_mean_free_path_along_best_axis_1e-16_ohm_m2": 7.43, "resistivity_times_mean_free_path_along_worst_axis_1e-16_ohm_m2": 18.5}, "structure": {"cell": {"a": 4.772, "b": 4.353, "c": 4.794, "beta": 119.45}, "sites": [["W", "2e", 0.1718, 0.25, 0.1773], ["Rh", "2e", 0.4916, 0.25, 0.8353], ["Ir", "2e", 0.8308, 0.25, 0.4955]], "relaxed_in": "r²SCAN", "starting_structure": "a calculated one from the Alexandria database"}, "ground_state": {"method": "r²SCAN", "program": "dft", "energy_above_hull_meV_per_atom": 41, "magnetic_order": "none"}, "notes_on_the_results": {"notes": ["The plasma frequency is 5.70 eV along b, 3.86 at 18° from the normal to the bc plane and 3.33 at 18° from c, with a root mean square of 4.42. On their own k-mesh, these sums have 0.59 states per eV and atom at the Fermi level.", "The resistivity times λ is 7.43 × 10⁻¹⁶ Ω m² along b, 14.6 at 11° from the normal to the bc plane and 18.5 at 11° from c, with a harmonic mean of 11.7."]}, "run_times": {"this_property": ["r²SCAN single point with band energies (6 atoms, 512 k-points, bands at 245 k-points): 12 s on 4 vCPUs (AMD EPYC).", "r²SCAN single point with band energies, 8 runs (6 atoms, 512 k-points): from 9 s (bands at 320 k-points) to 27 s (bands at 1,628 k-points) on 16 vCPUs (Intel Xeon), summing to 2.2 min.", "BoltzTraP2, band interpolation and Boltzmann transport, 3 runs (6 atoms, 5 bands): from 6 s (245 irreducible k-points) to 15 s (1,815 irreducible k-points) on 4 vCPUs (Intel Xeon), summing to 27 s.", "BoltzTraP2, band interpolation and Boltzmann transport (6 atoms, 5 bands, 4,884 irreducible k-points): 58 s on 32 vCPUs (Intel Xeon).", "Together these used 69 vCPU-minutes."]}}